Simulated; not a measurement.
{"formula": "VHSe", "space_group": "P2_1/m", "property": "electric field gradients and quadrupole couplings", "method": {"name": "r²SCAN+rVV10", "program": "dft", "known_error": "In our tests on 74 crystals, 83 quadrupole couplings of various elements lay typically 10% from the measured ones, and within 25% four times in five, though small ones can be far off."}, "notes": ["The gradients are for atoms at rest. Vzz is the tensor's principal value of largest size. A coupling is the size of eQVzz/h, for the isotope's tabulated quadrupole moment Q (Stone, IAEA, INDC(NDS)-0833, 2021).", "Our tests had no ²H."], "caution": "Some of these results are doubtful; see the notes after them.", "values": {"sites": {"V": {"Vzz_1e21_V_per_m2": -4.64, "asymmetry": 0.27, "Vzz_axis": "towards a neighbouring H", "isotope": "51V", "quadrupole_coupling_size_MHz": 5.83, "highest_NQR_line_MHz": 1.24}, "H": {"Vzz_1e21_V_per_m2": -0.49, "asymmetry": 0.16, "isotope": "2H", "quadrupole_coupling_size_MHz": 0.034, "highest_NQR_line_MHz": 0.027}, "Se": {"Vzz_1e21_V_per_m2": 13.0, "asymmetry": 0.92}}}, "structure": {"cell": {"a": 4.549, "b": 3.061, "c": 6.289, "beta": 101.74}, "sites": [["V", "2e", 0.24, 0.25, 0.001], ["H", "2e", 0.6381, 0.25, 0.1285], ["Se", "2e", 0.8159, 0.25, 0.7064]], "relaxed_in": "r²SCAN+rVV10", "starting_structure": "a calculated one from the Alexandria database"}, "ground_state": {"method": "r²SCAN+rVV10", "program": "dft", "energy_above_hull_meV_per_atom": 199, "magnetic_order": "none"}, "notes_on_the_results": {"notes": ["By Löwdin's projections, V's d orbitals hold 3.95 electrons, and dxy + dx²−y² − (dxz + dyz)/2 − dz² is −0.22, with z along the axis of Vzz. These counts move charge from anions to cations, so they compare only between sites with like neighbours, and to about 0.03 electron. A positive imbalance makes Vzz more positive, but uneven p orbitals, which aren't counted, often outweigh it.", "At H and Se, a coarser mesh of k-points may change the gradient by up to a quarter, or by 0.04 × 10²¹ V/m² where it is small.", "Where the asymmetry is near 1, Vzz's sign and axis say little.", "The remaining notes are on the crystal's structure and ground state.", "The ground state's bands, in r²SCAN+rVV10, touch or overlap only slightly, and that functional can close a real gap."]}, "run_times": {"this_property": ["r²SCAN+rVV10 single point with electric field gradients, 2 runs (6 atoms): 15 s (2,112 k-points) and 25 s (4,536 k-points) on 16 vCPUs (Intel Xeon).", "r²SCAN+rVV10 single point (6 atoms, 1,008 k-points): 10 s on 16 vCPUs (Intel Xeon).", "Together these used 13 vCPU-minutes."]}}